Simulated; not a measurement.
{"formula": "Pd3Pt2Cu4", "space_group": "C2/m", "property": "plasma frequency and Fermi velocity", "method": {"name": "r²SCAN", "program": "The DFT code and BoltzTraP2 26.3.1", "known_error": "In our tests on 28 metals, its plasma frequencies missed the measured ones by 13% in the median and were mostly too high, most of all in the magnets Fe and FeSn, at 1.7 and 2.6 times the measured."}, "notes": ["The sums over the Fermi surface are at 300 K, without spin–orbit coupling. The plasma frequency is Drude's, unscreened. All electrons are taken to have one mean free path λ, which isn't calculated. Correlations that make electrons heavier are left out."], "caution": "Some of these results are doubtful; see the notes after them.", "values": {"plasma_frequency_eV": 4.67, "rms_fermi_velocity_1e5_m_per_s": 4.46, "resistivity_times_mean_free_path_1e-16_ohm_m2": 12.0, "lowest_plasma_frequency_eV": 4.15, "highest_plasma_frequency_eV": 5.06, "resistivity_times_mean_free_path_along_best_axis_1e-16_ohm_m2": 10.7, "resistivity_times_mean_free_path_along_worst_axis_1e-16_ohm_m2": 14.8}, "structure": {"cell": {"a": 8.23, "b": 3.853, "c": 7.98, "beta": 105.17}, "sites": [["Pd", "2a", 0, 0, 0], ["Pd", "4i", 0.3345, 0, 0.4379], ["Pt", "4i", 0.3328, 0, 0.7819], ["Cu", "4i", 0.0001, 0, 0.3325], ["Cu", "4i", 0.3337, 0, 0.1098]], "relaxed_in": "r²SCAN", "starting_structure": "a calculated one from the Alexandria database"}, "ground_state": {"method": "r²SCAN", "program": "dft", "energy_above_hull_meV_per_atom": 20, "magnetic_order": "none"}, "notes_on_the_results": {"notes": ["The plasma frequency is 5.06 eV at 11° from [10−1], 4.75 along b and 4.15 at 9° from [101], with a root mean square of 4.67. On their own k-mesh, these sums have 0.57 states per eV and atom at the Fermi level.", "The resistivity times λ is 10.7 × 10⁻¹⁶ Ω m² along b, 11.2 at 14° from c and 14.8 at 14° from the normal to the bc plane, with a harmonic mean of 12.0.", "A check of the slopes at some points suggests that the interpolation makes the plasma frequency about 3% too low."]}, "run_times": {"this_property": ["r²SCAN single point with band energies, 25 runs (9 atoms, 384 k-points): from 11 s (bands at 164 k-points) to 24 s (bands at 513 k-points) on 16 vCPUs (AMD EPYC), summing to 7.7 min.", "BoltzTraP2, band interpolation and Boltzmann transport, 3 runs (9 atoms, 9 bands): from 12 s (164 irreducible k-points) to 20 s (1,214 irreducible k-points) on 4 vCPUs (AMD EPYC), summing to 45 s.", "BoltzTraP2, band interpolation and Boltzmann transport, 2 runs (9 atoms, 9 bands): 65 s (3,924 irreducible k-points) and 4.6 min (10,226 irreducible k-points) on 32 vCPUs (AMD EPYC).", "Together these used 5.2 vCPU-hours."]}}